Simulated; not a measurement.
{"formula": "Ta2CoIrSn2", "space_group": "Pm", "property": "Mössbauer parameters", "of": {"nucleus": "119Sn"}, "method": {"name": "r²SCAN", "program": "dft", "known_error": "In our tests its isomer shifts missed 27 measured ones by 0.12 mm/s on average, and its splittings were typically a quarter off, and too large for tin(II)."}, "notes": ["The parameters are for atoms at rest. Velocities are for the γ ray of 23.87 keV. The splitting has the sign of eQVzz, for the excited level's tabulated quadrupole moment Q of −132 mb (Stone, IAEA, INDC(NDS)-0833, 2021). A site's number counts its element's sites in the structure's order.", "The isomer shift is against CaSnO₃ or SnO₂, from the density at the nucleus by a straight line that is fitted to the measured shifts of 27 sites. How well it ranks similar crystals hasn't been tested.", "Spin–orbit coupling is left out, which can move the gradients at and beside Ta, Ir and Sn. In our tests it moved some heavy elements' by next to nothing, and Bi's in Bi₂Se₃ by over half.", "Where the asymmetry is near 1, the signs and Vzz's axis say little.", "The remaining notes are on the crystal's structure and ground state.", "r²SCAN puts the magnetic metals Cr, Fe and Co too low in energy beside many of their compounds, so one that has been made can seem unstable, most of all where that element is among its competing phases.", "In an intermetallic compound, boride, carbide or silicide of a transition metal, the gap in r²SCAN can be too wide as well as too narrow.", "With spin–orbit coupling a gap in r²SCAN is usually too narrow, so it needn't be nearer the real one than the gap without."], "caution": "The crystal's structure or ground state is in some doubt; see the notes after the results.", "values": {"sites": {"Sn1": {"isomer_shift_mm_per_s": 1.36, "quadrupole_splitting_mm_per_s": 0.09, "Vzz_1e21_V_per_m2": -1.07, "asymmetry": 0.01, "Vzz_axis": "towards a neighbouring Co"}, "Sn2": {"isomer_shift_mm_per_s": 1.34, "quadrupole_splitting_mm_per_s": 0.1, "Vzz_1e21_V_per_m2": -1.12, "asymmetry": 0.91, "Vzz_axis": "towards a neighbouring Co"}, "Sn3": {"isomer_shift_mm_per_s": 1.32, "quadrupole_splitting_mm_per_s": 0.14, "Vzz_1e21_V_per_m2": 1.5, "asymmetry": 0.99}, "Sn4": {"isomer_shift_mm_per_s": 1.33, "quadrupole_splitting_mm_per_s": 0.15, "Vzz_1e21_V_per_m2": -1.76, "asymmetry": 0.15, "Vzz_axis": "towards a neighbouring Co"}, "Sn5": {"isomer_shift_mm_per_s": 1.34, "quadrupole_splitting_mm_per_s": -0.17, "Vzz_1e21_V_per_m2": 1.89, "asymmetry": 0.61, "Vzz_axis": "at 79° to its shortest bond (to Co)"}, "Sn6": {"isomer_shift_mm_per_s": 1.33, "quadrupole_splitting_mm_per_s": 0.07, "Vzz_1e21_V_per_m2": -0.83, "asymmetry": 0.09, "Vzz_axis": "towards a neighbouring Co"}, "Sn7": {"isomer_shift_mm_per_s": 1.36, "quadrupole_splitting_mm_per_s": -0.04, "Vzz_1e21_V_per_m2": 0.43, "asymmetry": 0.79, "Vzz_axis": "at 57° to its shortest bond (to Co)"}, "Sn8": {"isomer_shift_mm_per_s": 1.34, "quadrupole_splitting_mm_per_s": 0.11, "Vzz_1e21_V_per_m2": -1.21, "asymmetry": 0.6, "Vzz_axis": "along b"}}, "mean_isomer_shift_mm_per_s": 1.34}, "structure": {"cell": {"a": 7.437, "b": 4.284, "c": 14.217, "beta": 99.85}, "sites": [["Ta", "1a", 0, 0, 0], ["Ta", "1a", 0.243, 0, 0.7491], ["Ta", "1a", 0.4911, 0, 0.49], ["Ta", "1a", 0.7519, 0, 0.2496], ["Ta", "1b", 0.2416, 0.5, 0.2491], ["Ta", "1b", 0.4888, 0.5, 0.9974], ["Ta", "1b", 0.7439, 0.5, 0.7468], ["Ta", "1b", 0.9935, 0.5, 0.4897], ["Co", "1a", 0.0589, 0, 0.187], ["Co", "1a", 0.3045, 0, 0.9361], ["Co", "1a", 0.8079, 0, 0.4301], ["Co", "1b", 0.3045, 0.5, 0.4297], ["Ir", "1a", 0.5546, 0, 0.6819], ["Ir", "1b", 0.0558, 0.5, 0.6827], ["Ir", "1b", 0.558, 0.5, 0.1858], ["Ir", "1b", 0.8077, 0.5, 0.9363], ["Sn", "1a", 0.1207, 0, 0.3709], ["Sn", "1a", 0.3593, 0, 0.1206], ["Sn", "1a", 0.6079, 0, 0.8742], ["Sn", "1a", 0.8655, 0, 0.6114], ["Sn", "1b", 0.1293, 0.5, 0.8755], ["Sn", "1b", 0.3648, 0.5, 0.6117], ["Sn", "1b", 0.6214, 0.5, 0.3764], ["Sn", "1b", 0.8821, 0.5, 0.1273]], "relaxed_in": "r²SCAN", "starting_structure": "a calculated one from the Open Quantum Materials Database"}, "ground_state": {"method": "r²SCAN", "program": "dft", "energy_above_hull_meV_per_atom": 21, "magnetic_order": "none"}, "notes_on_the_results": {"notes": ["At Sn3 the asymmetry is so near 1 that the quadrupole splitting and Vzz have no sign.", "By Löwdin's projections, Sn3's valence shell holds 1.33 s and 3.10 p electrons, of which the p orbital along the axis of Vzz holds 1.03 electrons, and the two across it 1.04 each on average; Sn4's valence shell holds 1.34 s and 3.09 p electrons, of which the p orbital along the axis of Vzz holds 1.04 electrons, and the two across it 1.02 each on average; Sn5's valence shell holds 1.33 s and 3.13 p electrons, of which the p orbital along the axis of Vzz holds 1.03 electrons, and the two across it 1.05 each on average. These counts move charge from anions to cations, so they compare only between sites with like neighbours, and to about 0.03 electron. In our tests an imbalance of under 0.2 electron followed the gradient poorly. In a few test crystals an s electron was worth about +3.6 mm/s of shift, and a p electron −0.4.", "The remaining notes are on the crystal's structure and ground state.", "The ground state's band edges weren't searched for again with spin–orbit coupling, so its gap with that may be too wide."]}, "run_times": {"this_property": ["r²SCAN single point with electric field gradients (24 atoms, 100 k-points): 47 s on 16 vCPUs (AMD EPYC).", "r²SCAN single point (24 atoms, 100 k-points): 64 s on 16 vCPUs (AMD EPYC).", "Together these used 30 vCPU-minutes."]}}